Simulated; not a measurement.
{"formula": "Cu2PaF8", "space_group": "I-42m", "property": "relaxed structure and formation energy", "method": {"name": "r²SCAN", "program": "dft", "known_error": "On compounds of Pa to Cm in our tests, with or without rVV10, it missed over 50 measured formation enthalpies by 0.07 to 0.08 eV per atom and 147 volumes by 2.2% on average. Its competing phases and elements may have used any of our builds. Put on one zero, their energies agreed within 0.13 meV per atom in nine of ten, but about one magnetic run in fifty ended in another state."}, "notes": ["The values with spin–orbit coupling rest on a further run, with no atom moved and the spins started along c. All the others leave it out. With Pa to Cm we haven't tested the coupling's effect on the formation energy against measurement, and it can differ much between functionals and between programs.", "The hull is built from a list of measured and predicted phases of these elements, in the same method. Most of those were relaxed by a learned potential and then loosely by DFT, which in a few left the potential's cell as it was.", "In our tests the cohesive energies of 22 transition metals missed by 0.4 eV per atom on average, and a compound carries its elements' errors in proportion.", "In our tests the cohesive energies of Th to Cm missed by up to 1 eV per atom.", "The states at the Fermi level are averaged over about 0.1 eV.", "A label such as F1 counts that element's sites, in the structure's order.", "The formation energy is relative to fcc Cu, tetragonal Pa and F₂ molecules.", "Our list of phases has no other structure of this formula, so none was compared.", "Few compounds of Pa have been made, so a missing competing phase is likelier than usual.", "Protactinium has no stable isotope, so this crystal is radioactive.", "Without a U, r²SCAN can turn an insulating oxide or halide with moments into a metal.", "r²SCAN can give a metal moments that are too large, or that the real one lacks, and can choose the wrong order."], "caution": "Some of these results are doubtful; see the notes after them.", "structure": {"cell": {"a": 5.099, "c": 10.838}, "sites": [["Cu", "4e", 0, 0, 0.3168], ["Pa", "2a", 0, 0, 0], ["F", "8i", 0.1833, 0.1833, 0.1719], ["F", "8i", 0.2177, 0.2177, 0.433]], "relaxed_in": "r²SCAN", "before_relaxation": {"source": "a calculated one from the Open Quantum Materials Database", "space_group": "I-4", "cell": {"a": 4.907, "c": 10.706}, "sites": [["Cu", "4e", 0, 0, 0.3154], ["Pa", "2a", 0, 0, 0], ["F", "8g", 0.1605, 0.2709, 0.4335], ["F", "8g", 0.1635, 0.7766, 0.828]]}}, "values": {"formation_energy_eV_per_atom": -2.913, "energy_above_hull_meV_per_atom": 34, "cohesive_energy_eV_per_atom": 4.84, "band_gap_eV": 0.0, "states_at_fermi_level_per_eV_per_atom": 0.99, "unenhanced_sommerfeld_coefficient_mJ_per_K2_per_mol_of_atoms": 2.33, "density_g_per_cm3": 6.01, "volume_Å3_per_atom": 12.81, "magnetic_order": "ferromagnetic", "kind_of_order_is_decided_in_this_method": false, "net_moment_μB_per_formula_unit": 1.0, "formation_energy_with_spin_orbit_eV_per_atom": -2.923, "band_gap_with_spin_orbit_eV": 0.0, "states_at_fermi_level_with_spin_orbit_per_eV_per_atom": 0.98, "dimensions_of_bonding": 3, "is_polar": false, "nearest_neighbours_Å": {"Cu–F": 2.01, "Pa–F": 2.16}, "neighbours": {"Cu": "6 F (2 at 2.01, 2 at 2.05 and 2 at 2.29 Å) [CuF₆ octahedron, uneven bonds, angles 80 to 103°]", "Pa": "8 F (4 at 2.16 and 4 at 2.28 Å) [PaF₈ triangular dodecahedron]", "F1": "2 Cu at 2.05 and 2.29 Å and 1 Pa at 2.28 Å", "F2": "1 Cu at 2.01 Å and 1 Pa at 2.16 Å"}, "shortest_distances_of_other_pairs_Å": {"Cu–Pa": 3.43, "Cu–Cu": 3.89}, "lowest_mixture_of_other_formulas": [{"formula": "PaF5", "space_group": "I-42d", "share_of_atoms": 0.545, "formation_energy_eV_per_atom": -4.028, "structure_is_from": "our own calculations"}, {"formula": "CuF2", "space_group": "P2_1/c", "share_of_atoms": 0.409, "formation_energy_eV_per_atom": -1.833, "structure_is_from": "the Materials Project"}, {"formula": "Cu", "share_of_atoms": 0.045}], "energy_above_that_mixture_meV_per_atom": 34}, "notes_on_the_results": {"notes": ["DFT reaches this structure both by itself and after a learned potential has taken the relaxation's first steps. No distortion of lower symmetry was looked for, except any that an order of spins or orbitals brings, so the crystal may be unstable against one.", "The crystal's relaxation began in space group I-4 with 11 atoms in the primitive cell, and ended within 0.03 Å of the higher symmetry of space group I-42m.", "Through its 6 F, Cu shares an edge with 1 Pa, and corners with 4 Cu (Cu–F–Cu 127°) and 4 Pa. Through its 8 F, Pa shares edges with 2 Cu, and corners with 8 Cu.", "The relaxed crystal is itself among the listed phases, one from OQMD.", "The magnetic order is undecided, since the lowest states are too close to rank with confidence.", "Its Fermi level lies less than 0.1 eV above a gap of about 0.6 eV, with 1 electron between them for every 11 atoms, and less than 0.1 eV below a gap of about 0.7 eV, with 1 hole between them for every 11 atoms."]}, "run_times": {"relaxation_and_ground_state": ["The learned potential PET-MAD, first guess at the structure, which DFT may not use (11 atoms): 9 s on 4 vCPUs (Intel Xeon).", "r²SCAN single point, 5 runs (11 atoms): from 12 s (75 k-points, spin-polarised) to 26 s (256 k-points, spin-polarised, light settings) on 4 vCPUs (Intel Xeon), summing to 84 s.", "r²SCAN single point, 7 runs (spin-polarised, light settings): from 12 s (11 atoms, 200 k-points) to 42 s (22 atoms, 128 k-points) on 16 vCPUs, summing to 2.8 min.", "r²SCAN relaxation, 6 runs (spin-polarised): from 13 s (11 atoms, 128 k-points, 6 steps) to 75 s (22 atoms, 128 k-points, 8 steps) on 16 vCPUs, summing to 3.5 min.", "r²SCAN single point with band energies, 2 runs (11 atoms, 600 k-points, spin-polarised): 22 s (bands at 21 k-points) and 48 s (bands at 231 k-points) on 16 vCPUs (Intel Xeon).", "r²SCAN single point with density of states (11 atoms, 128 k-points, 1,024-point k-mesh for the density of states, spin-polarised): 27 s on 16 vCPUs (Intel Xeon).", "r²SCAN+SOC single point with density of states (11 atoms, 128 k-points, 1,024-point k-mesh for the density of states): 60 s on 16 vCPUs (Intel Xeon).", "Together these used 2.5 vCPU-hours."]}}